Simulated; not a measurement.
{"formula": "Mg2HfZrRh4", "space_group": "P4/mmm", "property": "plasma frequency and Fermi velocity", "method": {"name": "r²SCAN", "program": "The DFT code and BoltzTraP2 26.3.1", "known_error": "In our tests on 28 metals, its plasma frequencies missed the measured ones by 13% in the median and were mostly too high, most of all in the magnets Fe and FeSn, at 1.7 and 2.6 times the measured."}, "notes": ["BoltzTraP2 interpolated the bands from 2520 irreducible k-points. The sums over the Fermi surface are at 300 K, without spin–orbit coupling. The plasma frequency is Drude's, unscreened. All electrons are taken to have one mean free path λ, which isn't calculated. Correlations that make electrons heavier are left out."], "values": {"plasma_frequency_eV": 3.2, "rms_fermi_velocity_1e5_m_per_s": 5.17, "resistivity_times_mean_free_path_1e-16_ohm_m2": 27.1, "lowest_plasma_frequency_eV": 3.1, "highest_plasma_frequency_eV": 3.38, "resistivity_times_mean_free_path_along_best_axis_1e-16_ohm_m2": 24.6, "resistivity_times_mean_free_path_along_worst_axis_1e-16_ohm_m2": 28.7}, "structure": {"cell": {"a": 4.485, "c": 6.354}, "sites": [["Mg", "1a", 0, 0, 0], ["Mg", "1d", 0.5, 0.5, 0.5], ["Hf", "1b", 0, 0, 0.5], ["Zr", "1c", 0.5, 0.5, 0], ["Rh", "4i", 0, 0.5, 0.2521]], "relaxed_in": "r²SCAN", "starting_structure": "a calculated one from the Open Quantum Materials Database"}, "ground_state": {"method": "r²SCAN", "program": "dft", "energy_above_hull_meV_per_atom": 1, "magnetic_order": "none"}, "notes_on_the_results": {"notes": ["The plasma frequency is 3.10 eV in the ab plane and 3.38 along c, with a root mean square of 3.20. On their own k-mesh, these sums have 0.23 states per eV and atom at the Fermi level.", "The resistivity times λ is 28.7 × 10⁻¹⁶ Ω m² in the ab plane and 24.6 along c, with a harmonic mean of 27.1."]}, "run_times": {"this_property": ["r²SCAN single point with band energies, 2 runs (8 atoms, 360 k-points): 15 s (bands at 72 k-points) and 22 s (bands at 168 k-points) on 4 vCPUs (AMD EPYC).", "r²SCAN single point with band energies, 8 runs (8 atoms, 360 k-points): from 8 s (bands at 390 k-points) to 18 s (bands at 1,260 k-points) on 16 vCPUs (AMD EPYC), summing to 1.7 min.", "BoltzTraP2, band interpolation and Boltzmann transport, 5 runs (8 atoms, 5 bands): from 6 s (168 irreducible k-points) to 44 s (2,520 irreducible k-points) on 4 vCPUs (AMD EPYC), summing to 72 s.", "Together these used 35 vCPU-minutes."]}}